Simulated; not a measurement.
{"defect": "a vacancy of O", "passivant": "Cl", "place": "0.6 Å into the amorphous Al₂O₃ from interface 1, amorphous InGaZnO₄ under amorphous Al₂O₃", "stack": "amorphous Al₂O₃ on amorphous InGaZnO₄", "series": ["the passivants of one O vacancy (at O134, a vacancy of O) in a stack of amorphous Al₂O₃ on amorphous InGaZnO₄, by the passivant", "Cl at the O vacancy of amorphous Al₂O₃ in a stack of amorphous Al₂O₃ on amorphous InGaZnO₄, by its depth at interface 1, amorphous InGaZnO₄ under amorphous Al₂O₃", "Cl, at the vacancy that O134 leaves in a stack of amorphous Al₂O₃ on amorphous InGa₃Zn₂O₈, and in stacks made from the same glass, by the channel's share of In among In and Ga"], "model": "The clean cell has 270 atoms and is 11.0 × 11.0 Å in the plane. It repeats 14 Å of amorphous InGaZnO₄ and 11 Å of amorphous Al₂O₃, with no vacuum. The periodic stack has 14 Å of amorphous InGaZnO₄ and 11 Å of amorphous Al₂O₃, with two abrupt interfaces and no hydrogen. Both glasses were melted and quenched together, with walls to keep their cations from mixing, on the learned potential NEP89, and then annealed on the learned potential PET-MAD, while a restraint kept the layers from polarising along the normal. This one was chosen from 8 that r²SCAN relaxed, by their energies, gaps, built-in fields and odd coordinations. r²SCAN aged it by keeping whichever of 630 local disturbances lowered it, and relaxed its atoms and its period at a fixed area. The disorder of so small a cell leaves a built-in field of about 0.4 V/nm in the amorphous InGaZnO₄, in r²SCAN. It is one model of many possible local structures.", "method": "Plane-wave PAW DFT in our DFT code, with waves that fade out about a cutoff of 510 eV and end at 561, the one k-point (¼, ¼, ¼) and 0.01 eV of Gaussian smearing. The meta-GGA r²SCAN and the screened hybrid HSE06 each relaxed all the atoms, at a fixed lattice. The learned potential PET-MAD, which knows no charge, relaxed 48 starts of the bare defect and 44 with the passivant, and proposed their forms. Rough neutral single points, and then the relaxed states' orbitals, suggested which charges could be stable with the Fermi level between about 0.0 and 4.2 eV on HSE06's scale below. No charge past ±4 was tried, nor past ±2 in a cell that differs from the clean one only by an O atom or an added H. r²SCAN relaxed the likeliest forms, and any that were built by rule, with the charge +2, +1 or 0 when bare and +3, +2, +1 or 0 with the passivant. In each charge that the bare defect or the passivated one held, it also relaxed any new form among the lowest two that another learned potential found from those forms and 32 or more distortions. For the bare and the passivated defect that search had two rounds, whose starts and forms are counted together, repeats included. The second had more and other distortions, and handed up to twice as many forms to r²SCAN. HSE06 relaxed the lowest of them, and further starts. Each charge's lowest state was then solved again with a free spin and a search for lower electronic states. A charge counts only if it stays at the defect, and its periodic images are removed by this study's own solution of Komsa and Pasquarello's model for layered dielectrics. The single points are only of the charges that HSE06 holds. So small a cell can't show a shallow level. A layer's band edges are calculated apart, in the same functional on a k-mesh, and lined up by the potential at its inner atoms. They are the bulk material's, and lack a thin layer's confinement, though a monolayer's are those of the lone sheet. A crystal's have r²SCAN's shift from spin–orbit coupling, which nothing else has, and a glass's lie in the tails of its bands. No energy has vibrations or temperature.", "known_errors": "Against 10 measured activation energies of H₂'s reaction with dangling bonds and of the H's loss, with zero-point terms, HSE06 was 0.35 eV off on average (16% of their size). That missed our marks, but beat predicting no change between like cases. The others' mean misses were: HISS 0.36 eV (17%), r²SCAN 0.39 eV (18%). At the Si and Ge of a channel, its barriers counted from H₂ in the gas were on average 0.33 eV too low (21%), and its energies to free an H atom 0.48 eV too high (18%). Some of the measured barriers count from H₂ dissolved in the oxide, which could move that first error by 0.1 eV (6%) either way. Those are all in Si, SiGe, SiC or SiO₂, and no other material's, passivant's or step's energy was checked. r²SCAN's anharmonic X–H stretches were on average 2.6% from 12 measured ones, some of them on free surfaces. That failed our check, as it did no better between like cases than predicting no change. Against 10 measured levels of dangling bonds at Si and SiC under SiO₂, HSE06 was 0.58 eV off on average (28% of the gap). That failed our check, as it did no better between like cases than predicting no change. On Si its +1/0 levels were on average 0.31 eV too low (28%), and its 0/−1 levels 0.13 eV too high (12%). On SiC those of a C adatom over a second-layer C, which may not be the measured centre, were 2.01 eV too high (62%). Against 46 measured levels of main-group defects in bulk crystals, placed in the middle of such stacks' channels, HSE06 gave a value for 43, and was 0.13 eV off on average (7% of the gap). That missed our marks, but beat predicting no change between like cases. Against 24 measured levels of transition metals placed likewise, HSE06 was 0.18 eV off on average (13% of the gap). That passed our check. Against 9 measured levels in insulators, which are less surely assigned, HSE06 gave a value for 7, and was 0.54 eV off on average (8% of the insulator's calculated gap), mostly too low. That missed our marks, but beat predicting no change between like cases. Against 36 measured valence offsets at insulators, HSE06 was 0.73 eV off on average (36% of their size), mostly too low. That missed our marks, but beat predicting no change between like cases. HSE06's isotropic hyperfine couplings were a median of 22% from 9 measured ones. That missed our marks, but beat predicting no change between like cases. This stack's HSE06 barrier for holes from amorphous InGaZnO₄ into amorphous Al₂O₃, as a mean over its interfaces, is 1.21 eV (127%) under one laboratory's measurement, and has the opposite sign, so which side's band edge is the higher is probably wrong here. A 4×4 k-mesh moved r²SCAN's formation energies of seven defects by up to 0.03 eV (about 1%) in a stack on Si that is 12 Å wide, and a Si vacancy's by 0.18 eV (about 5%) in one of 11 Å. The search for forms had one round unless the method says two, and it can miss a lower one, above all in a glass. After one round, a harder search put some charge over 0.1 eV lower in r²SCAN in 18 of 70 random defects, by 0.55 eV on average (19% of those formation energies) and up to 1.3. After two, a third round did so in 8 of 50 others, by 0.47 eV on average (23% of those formation energies) and up to 1.0. A state with fewer than two unpaired electrons had our DFT code's light search for lower electronic states, and its standard one lowered none of 180 such states. In 139 defects, VASP's r²SCAN levels on the same structures differed by 0.02 eV on average (0.8% of the first layer's HSE06 gap). In 73 cases drawn at random, a wider search from another seed found a passivated form over 0.1 eV lower in r²SCAN for 21, by up to 3.44 eV (74% of its binding energy). In 69 cases, VASP's r²SCAN binding energy on the same structures differed by 0.03 eV on average (0.5%).", "notes": ["In HSE06 the valence band of amorphous Al₂O₃ reaches into the gap of amorphous InGaZnO₄, to 0.37 eV, so a level or a Fermi level under that lies in that band.", "Bare: No vacancy was annealed. An ionic glass can close up around an ionised one, so charge +2 may reach lower forms, which would raise its levels. In two bulk cells of amorphous IGZO, anneals gained 0.5 to 0.9 eV, though much of that may have been the glass's own ageing.", "Bare: The defect may have further levels in its own layer's wider gap, since a charge whose orbital lies in the bands of amorphous InGaZnO₄ can't be kept on it here.", "Bare: At a level outside the gap of amorphous InGaZnO₄, one of the two charges would in time give its carrier to those bands. It stays at the defect here, since this thin cell's gap is wider or its own atoms hold it.", "With the passivant: Other charges were tried only in r²SCAN, which gave none that HSE06 took up. This cell can't show a shallow level.", "With the passivant: The defect may have further levels in its own layer's wider gap, since a charge whose orbital lies in the bands of amorphous InGaZnO₄ can't be kept on it here."], "conventions": "Edges, levels and orbitals count from each functional's own valence edge of amorphous InGaZnO₄, where that layer comes nearest to the bare defect. A built-in field makes that edge vary with depth, which moves any energy that changes the charge. A binding energy is what it takes to remove the passivant, and a reaction energy is negative where passivation gives energy off. An energy at an edge or at mid-gap has the Fermi level there in amorphous InGaZnO₄, and each defect in its lowest held charge. Atoms keep their numbers in the clean stack, added ones follow those, and z runs across the layers. Each near atom is at its periodic image nearest the defect, so a bond may cross the cell's edge. An IAO charge is an atom's charge in our DFT code's intrinsic atomic orbitals.", "band_edges_eV": {"HSE06": {"amorphous InGaZnO₄": {"valence": 0.0, "conduction": 2.62}, "amorphous Al₂O₃": {"valence": 0.37, "conduction": 5.8}}, "HISS": {"amorphous InGaZnO₄": {"valence": 0.0, "conduction": 3.55}, "amorphous Al₂O₃": {"valence": 0.3, "conduction": 6.81}}, "TASK": {"amorphous InGaZnO₄": {"valence": 0.0, "conduction": 2.47}, "amorphous Al₂O₃": {"valence": 0.27, "conduction": 6.38}}, "r²SCAN": {"amorphous InGaZnO₄": {"valence": 0.0, "conduction": 1.51}, "amorphous Al₂O₃": {"valence": 0.34, "conduction": 4.71}}}, "binding_energy_eV": {"against a free Cl atom": {"at the conduction edge": {"HISS": 2.37}}}, "effect on the gap of amorphous InGaZnO₄": {"bare, it has the charge +2 across the gap, as a fixed charge or an ionised donor; with the passivant, it has the charge +1 across the gap, as a fixed charge or an ionised donor": ["HSE06", "HISS", "r²SCAN"]}, "lowest_held_charges_as_the_Fermi_level_rises_through_that_gap": {"bare": {"HSE06": ["+2"], "HISS": ["+2"], "TASK": ["+2"], "r²SCAN": ["+2"]}, "passivated": {"HSE06": ["+1"], "HISS": ["+1"], "r²SCAN": ["+1"]}}, "charge_transition_levels_eV": {"bare": {"+2/0": {"HSE06": 4.33, "HISS": 5.06, "TASK": 3.71}}, "passivated": "No deep level was found."}, "agreement_of_the_functionals": {"spread_of_the_binding_energy_at_mid-gap": "0.58 eV, or 100% of HSE06's binding energy", "all_give_the_reaction_with_the_elements_one_sign": true, "all_give_one_effect_on_the_gap": true}, "bare_at_mid-gap_in_HSE06": [{"charge": "+2", "net_spin_moment_mu_B": 0, "atoms": [{"atom": "Al149", "bonds_angstrom": {"O105": 1.691, "O204": 1.701, "O130": 1.743, "O246": 1.783}, "bond_angles_degrees": [99.1, 103.8, 108.9, 110.0, 116.3, 117.5], "iao_charge": 1.3, "iao_charge_in_the_clean_stack": 1.29}, {"atom": "Al171", "bonds_angstrom": {"O229": 1.778, "O228": 1.795, "O210": 1.799, "O82": 1.887, "O205": 1.977}, "iao_charge": 1.3, "iao_charge_in_the_clean_stack": 1.25}, {"atom": "Al179", "bonds_angstrom": {"O112": 1.728, "O216": 1.764, "O62": 1.771, "O106": 1.802}, "bond_angles_degrees": [91.7, 100.5, 103.5, 111.2, 119.7, 130.3], "iao_charge": 1.29, "iao_charge_in_the_clean_stack": 1.26}, {"atom": "In40", "bonds_angstrom": {"O90": 2.032, "O78": 2.055, "O130": 2.088, "O103": 2.187, "O246": 2.339}, "iao_charge": 1.28, "iao_charge_in_the_clean_stack": 1.29}, {"atom": "O105", "bonds_angstrom": {"Al149": 1.691, "Al169": 1.736, "Al153": 1.912}, "bond_angles_degrees": [95.7, 117.6, 146.3], "iao_charge": -0.91, "iao_charge_in_the_clean_stack": -0.9}, {"atom": "Zn60", "bonds_angstrom": {"O95": 1.984, "O263": 2.023, "O140": 2.043, "O126": 2.121}, "bond_angles_degrees": [83.4, 96.0, 102.7, 104.0, 114.1, 142.2], "iao_charge": 1.52, "iao_charge_in_the_clean_stack": 1.52}, {"atom": "O129", "bonds_angstrom": {"Ga13": 1.972, "Ga10": 1.974, "Zn53": 2.141, "Ga18": 2.21}, "bond_angles_degrees": [80.0, 83.0, 86.8, 120.5, 141.8, 153.0], "iao_charge": -0.89, "iao_charge_in_the_clean_stack": -1.01}, {"atom": "O82", "bonds_angstrom": {"Al172": 1.869, "Al171": 1.887, "Al176": 1.97, "Al153": 2.084}, "bond_angles_degrees": [88.9, 89.3, 94.2, 97.7, 102.2, 171.6], "iao_charge": -0.88, "iao_charge_in_the_clean_stack": -0.87}], "distances_across_the_defect_angstrom": {"Al171–Al179": 4.13, "Al149–Al171": 4.35, "Al149–Al179": 4.98}, "new_bonds_angstrom": {"Ga18–O129": 2.21, "Zn60–O126": 2.12, "O82–Al176": 1.97, "O105–Al153": 1.91, "Al149–O246": 1.78}, "broken_bonds_angstrom": {"In40–O105": 3.51, "Zn60–O129": 2.97, "O82–Al149": 3.33, "Al156–O210": 2.45, "Al188–O229": 2.94}, "largest_move_of_a_host_atom_angstrom": {"within 5 Å": 1.38, "beyond": 0.7}, "included_correction_for_periodic_images_eV": 0.17}], "passivated_in_HSE06": [{"charge": "+1", "net_spin_moment_mu_B": 0, "atoms": [{"atom": "Cl271", "bonds_angstrom": {"Al171": 2.391, "Al179": 2.395}, "bond_angles_degrees": [109.8], "iao_charge": -0.13}, {"atom": "O82", "bonds_angstrom": {"Al172": 1.875, "Al153": 1.954, "Al171": 1.982, "Al176": 2.053}, "bond_angles_degrees": [87.7, 91.8, 92.4, 93.3, 100.3, 175.4], "iao_charge": -0.88, "iao_charge_in_the_clean_stack": -0.87}, {"atom": "Al149", "bonds_angstrom": {"O204": 1.705, "O105": 1.726, "O130": 1.745, "O246": 1.828}, "bond_angles_degrees": [91.9, 94.5, 96.4, 105.0, 113.0, 145.3], "iao_charge": 1.24, "iao_charge_in_the_clean_stack": 1.29}, {"atom": "Al188", "bonds_angstrom": {"O107": 1.806, "O228": 1.807, "O220": 1.842, "O200": 1.876, "O221": 1.877}, "iao_charge": 1.33, "iao_charge_in_the_clean_stack": 1.31}, {"atom": "O229", "bonds_angstrom": {"Al171": 1.818, "Al172": 1.959, "In25": 2.149}, "bond_angles_degrees": [94.3, 112.0, 129.6], "iao_charge": -0.86, "iao_charge_in_the_clean_stack": -0.84}], "new_bonds_angstrom": {"O82–Al176": 2.05, "Al149–O246": 1.83, "Al171–Cl271": 2.39, "Al179–Cl271": 2.4}, "broken_bonds_angstrom": {"O82–Al149": 3.24, "Al188–O229": 2.65}, "largest_move_of_a_host_atom_angstrom": {"within 5 Å": 1.24, "beyond": 0.29}, "included_correction_for_periodic_images_eV": 0.05, "near_atoms_angstrom": {"Cl271": [0.0, 0.0, 0.0], "Al171": [0.18, -0.65, 2.3], "Al179": [-2.29, -0.08, -0.69], "Al149": [2.37, -0.23, -1.21], "O62": [-2.37, 1.34, 0.44], "Al182": [-1.04, 2.2, 1.37], "O82": [2.01, 0.04, 2.0], "O106": [-2.02, -1.91, -0.66], "O105": [2.12, 1.48, -1.21], "O210": [-0.8, 0.91, 2.6], "O112": [-1.75, 0.33, -2.32], "O229": [0.79, -2.26, 1.73], "O204": [2.49, -1.62, -0.24], "O130": [1.46, -0.5, -2.67], "In31": [-0.44, -1.22, -2.83], "O113": [0.49, 2.98, 0.87], "In25": [-0.49, -3.13, 0.24], "Al172": [2.65, -1.68, 1.59], "O228": [0.54, -0.76, 4.09], "Al153": [3.76, 0.85, 1.69], "O246": [4.0, -0.06, -2.01], "Al176": [2.43, 0.11, 4.01], "O221": [2.79, -1.7, 3.65], "Al188": [1.2, -2.42, 4.34], "O220": [-0.35, -3.41, 4.23], "O200": [2.16, -4.03, 4.39], "O107": [1.75, -2.32, 6.06]}}], "higher_forms_with_the_passivant": {"charge +1": {"r²SCAN": [{"eV_higher": 0.42, "net_spin_moment_mu_B": 0, "new_bonds_angstrom": {"In31–O106": 2.25, "In31–Cl271": 2.71, "In37–O218": 2.43, "In39–O117": 2.25, "Zn44–O104": 2.3, "O82–Al176": 2.18, "Al149–O246": 1.87, "Al149–Cl271": 2.52, "Al171–Cl271": 2.44, "Al179–O266": 1.81}, "broken_bonds_angstrom": {"In22–O65": 2.81, "In31–O206": 2.62, "In37–O100": 2.86, "In39–O72": 3.28, "Zn59–O266": 3.18, "O82–Al149": 3.12, "O106–Al179": 3.21, "Al156–O210": 2.5, "Al188–O229": 2.66}}, {"eV_higher": 0.47, "net_spin_moment_mu_B": 0, "new_bonds_angstrom": {"In39–O117": 2.45, "Al149–O246": 1.92, "Al149–Cl271": 2.58, "Al171–Cl271": 2.38, "Al179–Cl271": 2.32}, "broken_bonds_angstrom": {"In39–O72": 3.06, "O82–Al171": 2.87, "Al188–O229": 2.57}}]}}, "charges_tried_and_not_held_with_the_passivant": {"r²SCAN": {"+3": "a hole lay in the stack's own filled states, wholly or in part", "+2": "the charge or a change of bonds went elsewhere in the stack", "0": "an electron lay in the stack's own empty states, wholly or in part"}}, "run_times": ["r²SCAN relaxation in our DFT code, 25 runs (269 to 270 atoms): 71 to 522 s each on 16 vCPUs (AMD EPYC).", "search of the defect's forms with the learned potential PET-MAD, 4 runs (269 to 270 atoms): 206 to 391 s each on 16 vCPUs (AMD EPYC).", "r²SCAN single point with a search for lower states in our DFT code, 3 runs (269 to 270 atoms): 135 to 195 s each on 16 vCPUs (AMD EPYC).", "r²SCAN rough single points on the proposed forms in our DFT code, 7 runs (269 to 270 atoms): 62 to 207 s each on 16 vCPUs (AMD EPYC, Intel Xeon).", "relaxations with a learned potential, and not DFT, 4 runs (269 to 270 atoms): 8 to 20 s each on one shared H100.", "HSE06 relaxation in our DFT code (270 atoms): 19 s on one H200.", "HSE06 single point with a search for lower states in our DFT code, 2 runs (269 to 270 atoms): 35 to 37 s each on one H200.", "HSE06 relaxation in our DFT code, 2 runs (269 atoms): 285 to 454 s each on 16 vCPUs (AMD EPYC).", "HSE06 relaxation in our DFT code (269 atoms): 723 s on 32 vCPUs (AMD EPYC).", "HSE06 single point with a search for lower states in our DFT code, 2 runs (269 to 270 atoms): 37 to 39 s each on one H100.", "HISS single point with a search for lower states in our DFT code, 2 runs (269 atoms): 53 to 68 s each on one H200.", "HISS single point with a search for lower states in our DFT code, 2 runs (270 atoms): 58 to 63 s each on one H100.", "TASK single point with a search for lower states in our DFT code, 3 runs (269 to 270 atoms): 129 to 177 s each on 16 vCPUs (AMD EPYC).", "HSE06 relaxation in our DFT code (270 atoms): 18 s on one H100."]}